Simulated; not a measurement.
{"molecule": "RhCp(chd)", "what": "How (1,3-cyclohexadiene)(cyclopentadienyl)rhodium ionises, takes up an electron and breaks into ions, in the gas", "formula": "C11H13Rh", "ligands": {"Cp": "cyclopentadienyl", "chd": "1,3-cyclohexadiene"}, "about": "Each species is calculated as one molecule in vacuum, in its lowest form found. Molecules are chosen to fill series, and some have never been made.", "series": ["The ions of MCp(chd), in the gas", "The ions of Rh(chd)X, in the gas", "The ions of RhCpL (L neutral), in the gas", "Ions by the loss of Cp from MCp(chd), in the gas", "Ions by the loss of X from Rh(chd)X, in the gas", "Ions by the loss of Cp from RhCpL (L neutral), in the gas", "Ions by the loss of chd from MCp(chd), in the gas", "Ions by the loss of chd from Rh(chd)X, in the gas", "Ions by the loss of L from RhCpL (L neutral), in the gas"], "method": {"program": "PySCF 2.15.1, with density fitting. Our own code converges most of its orbitals, by direct minimisation, moves the atoms, and does some of its sums in a faster order.", "structures": "Relaxed in ωB97X-D3(BJ) and def2-TZVP (def2-SVP on C and H past 12 atoms), with core potentials beyond Kr, and with diffuse s and p functions for an anion. Differences of its forces gave the harmonic vibrations. Hirshfeld's charges and spins rest on spherical, spin-restricted Hartree–Fock atoms in their ground configurations, with fractional fillings.", "search": "A neutral's shapes, conformers and spins were searched with the learned potential OrbMol-v2, and then with DFT. Each ion was relaxed in its likely spins, first in def2-SVP, from the neutral's structure, from forms that the potential proposed and, with up to 8 atoms, from stretched and bent ones. It's the lowest form that any start reached, even if its bonds changed. Other isomers weren't searched for, and may lie lower. For RhCp(chd)⁻ and Rh(chd)⁻, a low form with other bonds that the search had passed over was then tried in ωB97M-V. Whatever its spin, such a further form is given only if, with the shared terms, it's over 0.05 eV below the first in ωB97M-V, and below it in another functional too.", "energies": "Differences of single points on those structures, with all electrons and scalar relativity (X2C), in x2c-TZVPPall with diffuse s, p and d functions (on H, x2c-TZVPall with a diffuse s). Each electronic state is the lowest found in ωB97X-D3(BJ), and the other methods start from it. Open shells are unrestricted, and so is a singlet where that was found to lower it. The main method is ωB97M-V, whose VV10 term is added after convergence, and B2GP-PLYP is a double hybrid. Each species has the spin that is lowest in ωB97M-V, unless all three other functionals put another lower. PBE0, and r²SCAN more so, tend to spread a hole or an extra electron too widely, which makes such ions too stable. An anion counts only if it holds its electron, in ωB97M-V and at its own structure, since the energy of one that doesn't depends on the basis.", "shared_terms": "Every method's value includes the same spin–orbit shift, from two-component X2C with Boettger's screening, in a split-valence basis, with 30% exact and 70% non-collinear Slater exchange, whose spin part is scaled where a transition metal's spin would otherwise change. In tests that scaling itself lowered a state by up to 0.14 eV (2% of an ionisation energy), and which states had it isn't recorded. The shift can also miss much of a degenerate level's lowering, which matters most in small radicals of heavy metals. Adiabatic values and thresholds are for 0 K, with the same unscaled zero-point energies. Vertical ones have none. An affinity is positive where the anion lies below the neutral.", "neutrals_whose_search_was_refined_in_PBE0-D3(BJ)_in_dft": ["RhCp(chd)", "Rh(chd)", "Cp", "RhCp", "chd"]}, "checks_against_measurements": ["On 24 measured vertical ionisation energies of transition metals' compounds (d⁰ and d¹⁰ halides and oxides, metallocenes and two carbonyls), ωB97M-V is off by a mean of 0.22 eV (2.3%), which passes the limit of 5% that was set beforehand, as do its trends. It had no case like this one, so this counts as unchecked.", "On 23 measured adiabatic ionisation energies of transition metals' compounds (small oxides, carbonyls, Cp compounds and three monofluorides), ωB97M-V is off by a mean of 0.22 eV (2.9%), which passes the limit of 5% that was set beforehand, as do its trends. It had no case like this one, so this counts as unchecked.", "On 36 measured adiabatic electron affinities of transition metals' compounds (mostly oxides and carbonyls, with only two halides), ωB97M-V is off by a mean of 0.20 eV (9.8%), which passes the limit of 12% that was set beforehand, as do its trends. It had no case like this one, so this counts as unchecked.", "On 14 measured vertical detachment energies (two thirds of them of metal halides' closed-shell anions), ωB97M-V is off by a mean of 0.13 eV (2.7%), but that is too few to judge. It gave no value for 1 more. Its mean signed error is -2.0%, and its largest is 0.22 eV. Its differences between related molecules are 17% off, and 5 of the 5 that are clearly not zero have the right sign. The other methods' mean errors are PBE0-D3(BJ) 11.1% on 14, r²SCAN-D4 15.0% on 14, B2GP-PLYP-D3(BJ) 5.4% on 14, CCSD(T) 1.2% on 14.", "On 16 measured thresholds of dissociative ionisation (of halomethanes, three hydrides and three carbonyls), ωB97M-V is off by a mean of 0.25 eV (2.1%), which passes the limit of 3% that was set beforehand, as do its trends. It had no case like this one, so this counts as unchecked.", "Vertical affinities and the other thresholds have no check of their own."], "check_of_the_search": "120 of these molecules, of up to 25 atoms, were drawn at random and calculated again from other starts, with twice the search. Of 63 main-group ones, 59 kept their ionisation energies and adiabatic affinity within 0.05 eV (about 0.5% of an ionisation energy), and in 1 a value changed by over 0.2 eV or only one search found the ion. Of 57 with a transition metal, 54 kept their ionisation energies and adiabatic affinity within 0.05 eV (about 0.5% of an ionisation energy), and in none a value changed by over 0.2 eV or only one search found the ion.", "check_in_a_second_code": "Psi4 1.11 repeated ωB97M-V's single points for 56 small molecules drawn at random, from its own first guess and with no search for the electronic state. Of 99 adiabatic ionisation energies and affinities, 88 agree within 0.02 eV (about 0.2% of an ionisation energy, or 1% of an affinity), and 9 differ by over 0.1 eV. In 8 of those Psi4's total energies are the higher, as they would be if it stopped in a higher state. The median difference is 0.3 meV. ", "doubts": ["Some of these results are doubtful; see the notes after them."], "ionisation": {"vertical_ionisation_energy": {"eV": {"ωB97M-V": 7.2, "PBE0-D3(BJ)": 7.09, "r²SCAN-D4": 7.02, "B2GP-PLYP-D3(BJ)": 7.22}, "agreement": "They agree on its sign, and span 0.20 eV (3% of ωB97M-V's).", "of_which_eV": {"spin–orbit": -0.01}}, "adiabatic_ionisation_energy": {"eV": {"ωB97M-V": 6.63, "PBE0-D3(BJ)": 6.58, "r²SCAN-D4": 6.53, "B2GP-PLYP-D3(BJ)": 6.74}, "agreement": "They agree on its sign, and span 0.21 eV (3% of ωB97M-V's).", "of_which_eV": {"zero-point": 0.01, "spin–orbit": 0.0}}, "the_ion's_relaxation_from_the_neutral's_structure_in_ωB97M-V_eV": -0.58, "the_orbital_that_is_emptied_in_ωB97M-V": {"percent_on": {"C 2p": 61, "Rh 4d": 31}, "rms_radius_Å": 2.1, "without_that_electron_it_is_a": "doublet"}}, "attachment": {"adiabatic_electron_affinity": {"the_ion_is": "rearranged", "eV": {"ωB97M-V": -0.24, "PBE0-D3(BJ)": -0.32, "r²SCAN-D4": -0.26, "B2GP-PLYP-D3(BJ)": -0.56}, "agreement": "They agree on its sign, and span 0.32 eV (133% of ωB97M-V's).", "of_which_eV": {"zero-point": 0.15, "spin–orbit": 0.01}}, "anion's_vertical_detachment_energy": {"the_ion_is": "rearranged", "eV": {"ωB97M-V": 1.51, "PBE0-D3(BJ)": 1.46, "r²SCAN-D4": 1.46, "B2GP-PLYP-D3(BJ)": 1.46}, "agreement": "They agree on its sign, and span 0.05 eV (3% of ωB97M-V's).", "of_which_eV": {"spin–orbit": -0.02}}, "the_extra_electron's_orbital_in_the_relaxed_anion_in_ωB97M-V": {"percent_on": {"Rh 4d": 54, "C 2p": 35, "Rh 5s": 7}, "rms_radius_Å": 1.9, "note": "One of the two states is a broken-symmetry singlet, which can make this orbital too local.", "without_that_electron_it_is_a": "singlet"}, "notes": ["At the neutral's structure, RhCp(chd)⁻ isn't bound in these calculations, so no vertical affinity is given.", "RhCp(chd)⁻ has 1 stretched or broken Rh–C bond (3.50 Å).", "A spectrum is unlikely to show the adiabatic value, since that form is so unlike the neutral, and a barrier may lie between them.", "In ωB97M-V a doublet form of RhCp(chd)⁻ with the neutral's bonds lies 0.11 eV higher at 0 K, and gives an affinity of -0.35 eV.", "In ωB97M-V the anion lies above the neutral and a free electron, so it's at best metastable."]}, "breaking": {"a_threshold_is": "The least energy that an electron has to bring, for two parts at rest in their lowest forms. An ion can appear later than that, since no barrier or rate of breaking is calculated, and attachment happens only at the molecule's resonances, which aren't calculated either. A negative threshold means that the step gives out energy. To break a bond into neutrals or an ion pair, an electron usually has to excite the molecule first, which can take several eV more than the energy given. Only the breaks that are listed were calculated, and another, such as one within a ligand or the loss of H2 or HX, may need less.", "breaks": [{"parts": [{"species": "Rh(chd)", "name": "(1,3-cyclohexadiene)rhodium", "spins": {"Rh(chd)": "doublet", "Rh(chd)⁺": "singlet", "Rh(chd)⁻": "triplet"}, "in_ωB97M-V_eV": {"adiabatic ionisation energy": 5.81, "adiabatic electron affinity": 0.29}}, {"species": "Cp", "name": "cyclopentadienyl radical", "spins": {"Cp": "doublet", "Cp⁺": "triplet", "Cp⁻": "singlet"}, "in_ωB97M-V_eV": {"adiabatic ionisation energy": 8.32, "adiabatic electron affinity": 1.78}}], "thresholds": [{"bond dissociation energy at 0 K": "RhCp(chd) → Rh(chd) + Cp", "eV": {"ωB97M-V": 4.41, "PBE0-D3(BJ)": 4.46, "r²SCAN-D4": 4.52, "B2GP-PLYP-D3(BJ)": 4.97}, "agreement": "They agree on its sign, and span 0.56 eV (13% of ωB97M-V's).", "of_which_eV": {"zero-point": -0.24, "spin–orbit": 0.0}}, {"dissociative ionisation": "e⁻ + RhCp(chd) → Rh(chd)⁺ + Cp + 2 e⁻", "eV": {"ωB97M-V": 10.23, "PBE0-D3(BJ)": 10.22, "r²SCAN-D4": 10.25, "B2GP-PLYP-D3(BJ)": 10.56}, "agreement": "They agree on its sign, and span 0.34 eV (3% of ωB97M-V's).", "of_which_eV": {"zero-point": -0.18, "spin–orbit": 0.0}, "dissociation_energy_of_RhCp(chd)⁺_into_these_in_ωB97M-V_eV": 3.59}, {"dissociative ionisation": "e⁻ + RhCp(chd) → Rh(chd) + Cp⁺ + 2 e⁻", "eV": {"ωB97M-V": 12.73, "PBE0-D3(BJ)": 12.71, "r²SCAN-D4": 12.71, "B2GP-PLYP-D3(BJ)": 13.15}, "agreement": "They agree on its sign, and span 0.44 eV (3% of ωB97M-V's).", "of_which_eV": {"zero-point": -0.16, "spin–orbit": 0.0}, "dissociation_energy_of_RhCp(chd)⁺_into_these_in_ωB97M-V_eV": 6.1}, {"dissociative attachment": "e⁻ + RhCp(chd) → Rh(chd)⁻ + Cp", "eV": {"ωB97M-V": 4.12, "PBE0-D3(BJ)": 4.0, "r²SCAN-D4": 3.9, "B2GP-PLYP-D3(BJ)": 4.63}, "agreement": "They agree on its sign, and span 0.73 eV (18% of ωB97M-V's).", "of_which_eV": {"zero-point": -0.28, "spin–orbit": -0.01}, "dissociation_energy_of_RhCp(chd)⁻_into_these_in_ωB97M-V_eV": 3.88}, {"dissociative attachment": "e⁻ + RhCp(chd) → Rh(chd) + Cp⁻", "eV": {"ωB97M-V": 2.63, "PBE0-D3(BJ)": 2.73, "r²SCAN-D4": 2.83, "B2GP-PLYP-D3(BJ)": 3.13}, "agreement": "They agree on its sign, and span 0.50 eV (19% of ωB97M-V's).", "of_which_eV": {"zero-point": -0.23, "spin–orbit": 0.0}, "dissociation_energy_of_RhCp(chd)⁻_into_these_in_ωB97M-V_eV": 2.39}, {"ion pair": "e⁻ + RhCp(chd) → Rh(chd)⁺ + Cp⁻ + e⁻", "eV": {"ωB97M-V": 8.44, "PBE0-D3(BJ)": 8.49, "r²SCAN-D4": 8.56, "B2GP-PLYP-D3(BJ)": 8.72}, "agreement": "They agree on its sign, and span 0.28 eV (3% of ωB97M-V's).", "of_which_eV": {"zero-point": -0.17, "spin–orbit": 0.0}}]}, {"parts": [{"species": "RhCp", "name": "(cyclopentadienyl)rhodium", "spins": {"RhCp": "triplet", "RhCp⁺": "doublet", "RhCp⁻": "quartet"}, "in_ωB97M-V_eV": {"adiabatic ionisation energy": 6.57, "adiabatic electron affinity": 0.5}}, {"species": "chd", "name": "1,3-cyclohexadiene", "spins": {"chd": "singlet", "chd⁺": "doublet"}, "in_ωB97M-V_eV": {"adiabatic ionisation energy": 7.93}, "notes": ["No form of chd⁻ was found that holds its electron and lies less than 1 eV above chd, in ωB97X-D3(BJ) and without zero-point energy."]}], "thresholds": [{"bond dissociation energy at 0 K": "RhCp(chd) → RhCp + chd", "eV": {"ωB97M-V": 3.11, "PBE0-D3(BJ)": 3.34, "r²SCAN-D4": 3.59, "B2GP-PLYP-D3(BJ)": 3.89}, "agreement": "They agree on its sign, and span 0.78 eV (25% of ωB97M-V's).", "of_which_eV": {"zero-point": -0.12, "spin–orbit": -0.01}}, {"dissociative ionisation": "e⁻ + RhCp(chd) → RhCp⁺ + chd + 2 e⁻", "eV": {"ωB97M-V": 9.68, "PBE0-D3(BJ)": 9.88, "r²SCAN-D4": 10.07, "B2GP-PLYP-D3(BJ)": 10.31}, "agreement": "They agree on its sign, and span 0.63 eV (7% of ωB97M-V's).", "of_which_eV": {"zero-point": -0.12, "spin–orbit": -0.02}, "dissociation_energy_of_RhCp(chd)⁺_into_these_in_ωB97M-V_eV": 3.04}, {"dissociative ionisation": "e⁻ + RhCp(chd) → RhCp + chd⁺ + 2 e⁻", "eV": {"ωB97M-V": 11.04, "PBE0-D3(BJ)": 11.14, "r²SCAN-D4": 11.31, "B2GP-PLYP-D3(BJ)": 11.89}, "agreement": "They agree on its sign, and span 0.85 eV (8% of ωB97M-V's).", "of_which_eV": {"zero-point": -0.16, "spin–orbit": -0.01}, "dissociation_energy_of_RhCp(chd)⁺_into_these_in_ωB97M-V_eV": 4.41}, {"dissociative attachment": "e⁻ + RhCp(chd) → RhCp⁻ + chd", "eV": {"ωB97M-V": 2.61, "PBE0-D3(BJ)": 2.71, "r²SCAN-D4": 2.81, "B2GP-PLYP-D3(BJ)": 3.26}, "agreement": "They agree on its sign, and span 0.65 eV (25% of ωB97M-V's).", "of_which_eV": {"zero-point": -0.15, "spin–orbit": -0.01}, "dissociation_energy_of_RhCp(chd)⁻_into_these_in_ωB97M-V_eV": 2.37}, {"ion pair": "e⁻ + RhCp(chd) → RhCp⁻ + chd⁺ + e⁻", "eV": {"ωB97M-V": 10.53, "PBE0-D3(BJ)": 10.51, "r²SCAN-D4": 10.52, "B2GP-PLYP-D3(BJ)": 11.27}, "agreement": "They agree on its sign, and span 0.76 eV (7% of ωB97M-V's).", "of_which_eV": {"zero-point": -0.18, "spin–orbit": -0.01}}]}], "notes": ["In ωB97M-V the lowest dissociative ionisation here is e⁻ + RhCp(chd) → RhCp⁺ + chd + 2 e⁻, at 9.68 eV. It's the lowest in the other methods too.", "In ωB97M-V the lowest dissociative attachment here is e⁻ + RhCp(chd) → RhCp⁻ + chd, at 2.61 eV. Another is lower in B2GP-PLYP-D3(BJ)."]}, "structures": [{"species": "RhCp(chd)", "spin": "singlet", "in_ωB97X-D3(BJ)": {"parts": [{"part": "Rh", "count": 1, "Hirshfeld_charge_e": 0.33}, {"part": "Cp", "count": 1, "distances_Å": {"Rh–C": [2.212, 2.212, 2.229, 2.234, 2.286]}, "Hirshfeld_charge_e": -0.15}, {"part": "chd", "count": 1, "distances_Å": {"Rh–C": [2.086, 2.086, 2.11, 2.111]}, "Hirshfeld_charge_e": -0.18}], "angles_degrees": {"Cp–Rh–chd": [176]}, "zero_point_energy_eV": 5.756, "atoms_Å": "Rh 0.000 0.000 0.000; C 0.483 -1.669 1.369; C 1.693 -0.928 1.125; C 1.527 0.381 1.658; C 0.201 0.479 2.168; C -0.437 -0.803 2.014; H 0.310 -2.713 1.109; H 2.595 -1.321 0.658; H 2.268 1.179 1.643; H -0.241 1.354 2.643; H -1.443 -1.060 2.340; C -2.545 -0.183 -1.584; C -1.576 -1.152 -2.281; C -0.138 -0.783 -1.956; C 0.294 0.584 -1.981; C -0.608 1.487 -1.331; C -1.768 0.848 -0.781; H -3.196 0.329 -2.315; H -3.215 -0.729 -0.902; H -1.758 -2.186 -1.950; H -1.723 -1.147 -3.377; H 0.612 -1.527 -2.247; H 1.280 0.906 -2.325; H -0.345 2.533 -1.153; H -2.371 1.457 -0.098"}}, {"species": "RhCp(chd)⁺", "spin": "doublet", "⟨S²⟩_in_ωB97M-V": 0.76, "starts_relaxed": {"by the learned potential": 30, "by DFT": 2}, "in_ωB97X-D3(BJ)": {"parts": [{"part": "Rh", "count": 1, "Hirshfeld_charge_e": 0.44, "Hirshfeld_spin": 0.49}, {"part": "Cp", "count": 1, "distances_Å": {"Rh–C": [2.188, 2.189, 2.214, 2.215, 2.223]}, "Hirshfeld_charge_e": 0.22, "Hirshfeld_spin": 0.26}, {"part": "chd", "count": 1, "distances_Å": {"Rh–C": [2.15, 2.151, 2.189, 2.19]}, "Hirshfeld_charge_e": 0.34, "Hirshfeld_spin": 0.25}], "angles_degrees": {"Cp–Rh–chd": [163]}, "zero_point_energy_eV": 5.768, "atoms_Å": "Rh 0.000 0.000 0.000; C 1.711 -0.223 1.346; C 0.823 0.752 1.913; C -0.423 0.114 2.171; C -0.311 -1.258 1.765; C 1.026 -1.476 1.308; H 2.747 -0.051 1.055; H 1.061 1.799 2.102; H -1.311 0.584 2.593; H -1.090 -2.015 1.849; H 1.433 -2.420 0.944; C -0.910 -0.948 -2.520; C 0.436 -0.237 -2.807; C 0.719 0.910 -1.857; C -0.311 1.684 -1.299; C -1.573 1.031 -1.044; C -1.677 -0.331 -1.368; H -1.567 -0.908 -3.406; H -0.754 -2.017 -2.315; H 1.273 -0.950 -2.769; H 0.446 0.180 -3.828; H 1.721 1.346 -1.894; H -0.131 2.691 -0.915; H -2.346 1.545 -0.468; H -2.563 -0.871 -1.021"}}, {"species": "RhCp(chd)⁻", "spin": "doublet", "⟨S²⟩_in_ωB97M-V": 0.76, "spins_relaxed": ["doublet", "quartet"], "starts_relaxed": {"by the learned potential": 26, "by DFT": 4}, "in_ωB97X-D3(BJ)": {"parts": [{"part": "Rh", "count": 1, "Hirshfeld_charge_e": 0.22, "Hirshfeld_spin": 0.78}, {"part": "Cp", "count": 1, "distances_Å": {"Rh–C": [2.307, 2.307, 2.317, 2.339, 2.348]}, "Hirshfeld_charge_e": -0.59, "Hirshfeld_spin": 0.15}, {"part": "chd", "count": 1, "distances_Å": {"Rh–C": [2.06, 2.088, 2.969, 3.5]}, "Hirshfeld_charge_e": -0.63, "Hirshfeld_spin": 0.06}], "angles_degrees": {"Cp–Rh–chd": [169]}, "zero_point_energy_eV": 5.607, "atoms_Å": "Rh 0.000 0.000 0.000; C 0.080 2.243 0.534; C -0.261 1.551 1.731; C -1.528 0.920 1.527; C -1.960 1.221 0.200; C -0.975 2.049 -0.416; H 0.981 2.837 0.374; H 0.331 1.523 2.646; H -2.069 0.313 2.254; H -2.892 0.887 -0.259; H -1.028 2.480 -1.417; C 0.492 -1.969 -2.356; C 1.864 -1.291 -2.480; C 2.770 -1.673 -1.334; C 2.249 -1.934 -0.116; C 0.805 -1.919 0.171; C -0.105 -1.819 -0.962; H -0.196 -1.554 -3.114; H 0.617 -3.048 -2.594; H 2.331 -1.539 -3.452; H 1.708 -0.193 -2.469; H 3.857 -1.651 -1.481; H 2.932 -2.149 0.718; H 0.498 -2.456 1.078; H -1.077 -2.325 -0.860"}}], "notes_on_the_results": {"doubts": ["The double hybrid lies 0.73 eV outside the other functionals' range for e⁻ + RhCp(chd) → RhCp⁻ + chd⁺ + e⁻. Either side may be wrong, as where one determinant describes a species badly.", "In the reference determinant of B2GP-PLYP-D3(BJ), Rh(chd)⁻ is a mixture of spins (⟨S²⟩ is 2.18, against 2.00 for a pure triplet), which makes B2GP-PLYP-D3(BJ) less sure."]}, "run_times": ["ωB97X-D3(BJ) relaxations of a neutral species, with its vibrations, and its single points in four functionals and with spin–orbit coupling, and its ions at that structure, its Hartree–Fock orbitals and its dipole in small fields, in PySCF (25 atoms): 1,160 s on 16 vCPUs (AMD EPYC).", "search over the ions' shapes, conformers and spins, with the learned potential OrbMol-v2, 5 runs (10 to 25 atoms): 28 to 328 s each on 4 vCPUs (AMD EPYC).", "ωB97X-D3(BJ) relaxations of a cation, with its vibrations, and its single points in four functionals and with spin–orbit coupling, in PySCF (25 atoms): 2,420 s on 16 vCPUs (AMD EPYC).", "ωB97X-D3(BJ) relaxations of an anion, with its vibrations, and its single points in four functionals and with spin–orbit coupling, in PySCF (25 atoms): 3,800 s on 16 vCPUs (AMD EPYC).", "ωB97X-D3(BJ) relaxations of an anion, with its vibrations, and its single points in four functionals and with spin–orbit coupling, in PySCF, 3 runs (11 to 25 atoms): 1,202 to 1,818 s each on 8 vCPUs (AMD EPYC, Intel Xeon).", "ωB97X-D3(BJ) relaxations of a neutral species, with its vibrations, and its single points in four functionals and with spin–orbit coupling, and its ions at that structure, its Hartree–Fock orbitals and its dipole in small fields, in PySCF, 2 runs (11 to 15 atoms): 1,448 to 1,481 s each on 8 vCPUs (AMD EPYC).", "ωB97X-D3(BJ) relaxations of a cation, with its vibrations, and its single points in four functionals and with spin–orbit coupling, in PySCF, 2 runs (11 to 15 atoms): 581 to 698 s each on 8 vCPUs (AMD EPYC).", "ωB97X-D3(BJ) relaxations of an anion, with a single point in ωB97M-V, in PySCF (15 atoms): 119 s on 4 vCPUs (AMD EPYC).", "ωB97X-D3(BJ) relaxations of a neutral species, with its vibrations, and its single points in four functionals and with spin–orbit coupling, and its ions at that structure, its Hartree–Fock orbitals and its dipole in small fields, in PySCF, 2 runs (10 to 14 atoms): 356 to 519 s each on 4 vCPUs (AMD EPYC).", "ωB97X-D3(BJ) relaxations of a cation, with its vibrations, and its single points in four functionals and with spin–orbit coupling, in PySCF, 2 runs (10 to 14 atoms): 268 to 537 s each on 4 vCPUs (AMD EPYC).", "ωB97X-D3(BJ) relaxations of an anion, with its vibrations, and its single points in four functionals and with spin–orbit coupling, in PySCF (10 atoms): 441 s on 4 vCPUs (AMD EPYC).", "ωB97X-D3(BJ) relaxations of an anion, in PySCF (14 atoms): 157 s on 4 vCPUs (AMD EPYC).", "a repeat of two charges' ωB97M-V single points, for the orbital between them, in PySCF (25 atoms): 784 s on 16 vCPUs (Intel Xeon)."]}